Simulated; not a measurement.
{"formula": "LaAuGa2", "space_group": "Cmcm", "property": "orbital make-up of the electronic states", "method": {"name": "r²SCAN, with Löwdin's projections of the states", "program": "our DFT code", "known_error": "In our tests on 61 crystals, our DFT code and VASP agreed within 0.05 eV on a centre and 1 point on a share nine times in ten, but another choice of orbitals often changes a share by 10 to 60% of itself, and typically moves a centre by 0.1 eV, or by 0.3 for an early metal's d and 0.7 for a metal's p."}, "notes": ["Our DFT code projects the states on free atoms' orbitals, made orthogonal by Löwdin's method, and our own script averages over energy, so counts and shares are approximate.", "A shell's centre is the mean energy of the middle 80% of its filled states, over all its element's atoms, and its marks are the means around their 10% and 90% points. Its count includes its share of the bonds, so a formally empty shell has one too.", "Energies are from the Fermi level, and states are counted down to −12 eV, or −17 for La 5d, Ga 4s and Ga 4p. A shell may have gaps between its marks, so its centre is a mean and needn't be a level. Weight in a distant band can pull a mark far out, and the centre too.", "Densities of states are of both spins, and are converged to about 5%, except beside narrow peaks and in dips. Those at the Fermi level are averaged over about 0.1 eV, so beside a steep edge they take in its tail.", "The rest of the states lies in shells that aren't named, such as most elements' outer s, or in no orbital, as between the atoms. Most metals' empty p shells aren't projected on, so their neighbours' counts and shares take in part of that weight.", "The d shell of La is wide enough to take in part of the neighbours' states, so its weight in the filled states and at the Fermi level can be too high.", "The f shell of La is empty in the free atom, so its count is mixed in from other states, and its weight in the filled states and at the Fermi level depends much on the projection.", "These states are calculated without spin–orbit coupling, which would split Au 5d."], "caution": "The crystal's structure or ground state is in some doubt; see the notes after the results.", "structure": {"cell": {"a": 4.73, "b": 10.566, "c": 6.71}, "sites": [["La", "4c", 0, 0.0999, 0.25], ["Au", "4c", 0, 0.8003, 0.25], ["Ga", "8f", 0, 0.3814, 0.0553]], "relaxed_in": "r²SCAN", "starting_structure": "a calculated one from the Alexandria database"}, "values": {"filled_shells": {"La 5d": {"electrons_per_atom": 2.3, "centre_eV": -2.88, "lower_mark_eV": -7.2, "upper_mark_eV": -0.5}, "La 4f": {"electrons_per_atom": 0.2, "centre_eV": -2.08, "lower_mark_eV": -5.6, "upper_mark_eV": -0.3}, "Au 5d": {"electrons_per_atom": 9.5, "centre_eV": -5.2, "lower_mark_eV": -6.1, "upper_mark_eV": -4.1}, "Ga 4s": {"electrons_per_atom": 1.1, "centre_eV": -6.61, "lower_mark_eV": -9.0, "upper_mark_eV": -2.3}, "Ga 4p": {"electrons_per_atom": 2.1, "centre_eV": -3.05, "lower_mark_eV": -7.1, "upper_mark_eV": -0.8}}, "states_at_the_fermi_level_per_eV_per_atom": 0.26, "mean_states_per_eV_per_atom_in_ranges_from_the_fermi_level": {"−1.5 to 0 eV": 0.44, "−0.3 to 0 eV": 0.21, "0 to 0.3 eV": 0.41, "0 to 1.5 eV": 0.47}, "shares_at_the_fermi_level_percent": {"La 5d": 38, "Ga 4p": 36, "Au 5d": 7, "Ga 4s": 7, "La 4f": 7, "the rest": 7}, "states_at_the_fermi_level_per_eV_per_atom_of_its_element": {"La 5d": 0.38, "La 4f": 0.067, "Au 5d": 0.07, "Ga 4s": 0.034, "Ga 4p": 0.18}}, "ground_state": {"method": "r²SCAN", "program": "our DFT code", "energy_above_hull_meV_per_atom": 59, "magnetic_order": "none"}, "notes_on_the_results": {"notes": ["Within 1.5 eV of the Fermi level the density of states, per eV and atom and averaged over about 0.1 eV, is highest (0.79) at the upper end of that range. Within 1.5 eV of the Fermi level it is lowest (0.20) at −0.15 eV.", "The remaining notes are on the crystal's structure and ground state.", "Another structure of this formula, one from Alexandria in space group Cmcm too but with its atoms arranged differently, lies 50 meV per atom below the crystal."]}, "run_times": {"this_property": ["Our DFT code, r²SCAN single point with density of states (8 atoms, 384 k-points, 2,250-point k-mesh for the density of states): 35 s on 16 vCPUs (Intel Xeon)."]}}